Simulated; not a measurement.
{"formula": "Li3PbMnO6", "space_group": "P1", "property": "effective masses", "method": {"name": "r²SCAN without spin–orbit coupling or phonons, as the bare bands' conductivity masses, averaged over each edge's carriers at 300 K", "program": "The DFT code and BoltzTraP2 26.3.1"}, "notes": ["A carrier's mass is the harmonic mean over directions.", "The distance to the next band is the least at one k-point, among the states within 0.1 eV of the edge.", "The moments are held in their order, which a real crystal may have lost at 300 K. Another order, even of nearly the same energy, can halve or double a heavy mass.", "Values are capped at 50 mₑ. A heavier mass is only rough, and the interpolation's noise can make it far too light.", "The remaining notes are on the crystal's structure and ground state.", "r²SCAN can choose the wrong magnetic order, or give one to a crystal that really has none."], "caution": "Some of these results are doubtful; see the notes after them.", "values": {"electron_mass_mₑ": 11, "electron_masses_by_direction_mₑ": {"at 2° from [1−10]": 4.1, "at 21° from the normal to the ab plane": 45, "at 2° from [111]": "over 50"}, "electron_density_of_states_mass_mₑ": 14, "effective_density_of_conduction_states_at_300_K_per_cm3": 1.3e+21, "distance_to_the_next_conduction_band_of_its_spin_eV": 1.19, "hole_mass_mₑ": 5.6, "hole_masses_by_direction_mₑ": {"at 17° from [1−1−1]": 3.4, "at 14° from [1−11]": 6.2, "at 15° from [11−1]": 13}, "hole_density_of_states_mass_mₑ": 5.2, "effective_density_of_valence_states_at_300_K_per_cm3": 3e+20, "distance_to_the_next_valence_band_of_its_spin_eV": 0.16}, "structure": {"cell": {"a": 5.127, "b": 5.233, "c": 5.476, "alpha": 63.44, "beta": 62.97, "gamma": 70.06}, "sites": [["Li", "1a", 0, 0, 0], ["Li", "1a", 0.0897, 0.2622, 0.4748], ["Li", "1a", 0.3581, 0.2837, 0.9657], ["Pb", "1a", 0.707, 0.76, 0.7305], ["Mn", "1a", 0.3813, 0.6669, 0.3995], ["O", "1a", 0.0596, 0.9709, 0.3374], ["O", "1a", 0.0928, 0.4373, 0.7375], ["O", "1a", 0.3175, 0.9036, 0.6445], ["O", "1a", 0.3937, 0.4949, 0.1857], ["O", "1a", 0.6352, 0.9163, 0.061], ["O", "1a", 0.6514, 0.4556, 0.5542]], "relaxed_in": "r²SCAN", "starting_structure": "a calculated one from the Open Quantum Materials Database"}, "ground_state": {"method": "r²SCAN", "program": "dft", "energy_above_hull_meV_per_atom": 153, "magnetic_order": "antiferromagnetic"}, "notes_on_the_results": {"notes": ["Electrons: 4.08 mₑ at 2° from [1−10], 44.7 at 21° from the normal to the ab plane and 98 at 2° from [111], with a harmonic mean of 10.8. Their density-of-states mass, with all bands and valleys, is 14.0 mₑ. At the edge's own wavevector, the next band of its spin lies 1.44 eV higher. Among the states within 0.1 eV of the edge, that vertical distance falls to about 1.19 eV.", "The gap of these bands, 0.70 eV, is well under HSE06's, 1.38, but HSE06 can overstate the gaps of such compounds, so either may be the nearer.", "The magnetic cell is twice as large as the crystal's primitive cell. That folds the bands, so the next band can be the same one, brought from another wavevector.", "The remaining notes are on the crystal's structure and ground state.", "The crystal's relaxation began in space group C2 with 11 atoms in the primitive cell, and didn't keep that symmetry.", "Without a U, the gap in r²SCAN of a compound with moments on an open d shell can be several times too narrow."], "on_the_method": {"known_error": "We have no test on magnets or on bands as narrow as its electrons' and holes', whose masses depend strongly on the functional, and whose real carriers often hop as small polarons."}}, "run_times": {"this_property": ["r²SCAN single point with band energies, 4 runs (22 atoms, 192 k-points, spin-polarised): from 72 s (bands at 127 k-points) to 2.6 min (bands at 295 k-points) on 16 vCPUs (Intel Xeon), summing to 7.3 min.", "r²SCAN single point with band energies (22 atoms, 192 k-points, bands at 1 k-point, spin-polarised): 3.8 min on 4 vCPUs (Intel Xeon).", "BoltzTraP2, band interpolation and Boltzmann transport (22 atoms, 10 bands, 386 irreducible k-points): 9 s on 4 vCPUs (AMD EPYC).", "Together these used 2.2 vCPU-hours."]}}